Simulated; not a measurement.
{"material": "amorphous CaO on Ge₇Sn", "family": "amorphous insulators on silicon, germanium and other cubic channels", "design": {"channel": "Ge7Sn", "host": "Ca", "guest": null, "share": 0.5, "nitrogen": 0}, "what": "band alignment of amorphous CaO and Ge₇Sn(001), as the mean of 10 stacks", "method": "A stack is periodic, with two abrupt interfaces on Ge₇Sn(001), and has no native oxide, interlayer or hydrogen. No fixed charge is added. The insulator has just enough extra anions to take the electrons of the faces' cut bonds. The channel is an unstrained, ordered cell of eight atoms, and not a random alloy. The insulator was melted and quenched between the faces by the learned potential PET-MAD, with every mass set to 25 u, under restraints that keep the channel whole, its back bonds free of anions, the anions apart and the film unpolarised. Then r²SCAN relaxed it for up to about eight steps at one k-point, with the channel's inner planes held, and lined up the two sides by the potentials at their atoms. The insulator's edges are medians over 4 cells of the glass alone, which PET-MAD quenched and r²SCAN relaxed. They are from PBE0 with 1/ε∞ of exact exchange, in one snapshot of PET-MAD's zero-point and 300 K vibrations. The channel's edges are HSE06's at r²SCAN's lattice, with the valence edge raised as spin–orbit coupling raises r²SCAN's. The code is our DFT code, but for the channel's lattice and spin–orbit shift and the glass's ε∞, which are VASP's. VASP is version 6.6.1, in our patched build r9 for the channel, and our patched build r10 for the permittivity. Stacks and cells of the glass are tested by their structures, with limits of our own, and those that fail are left out of the means. A stack fails if no chain of bonds leads through its insulator, if it holds a molecule of N₂, or if it partly crystallised. A cell of the glass fails for either of the last two reasons, and also counts as partly crystallised if neighbouring cations' bond-order vectors q₆ overlap by over 0.5 on average. One with a bond between two anions is also run in r²SCAN on 2×2×2 k-points, and fails unless it has a gap of at least 0.5 eV there. Any that fail several tests are counted under only one. The method's own check against measurements was made without these tests. PET-MAD gives forces in two ways, as the gradient of its energy and by a quicker direct prediction, which needn't agree with it. The glass alone was quenched with the gradient. The stacks, and the glasses in the method's own check against measurements, were quenched with the direct forces. On average, the middles of the stacks' films are 84% as dense as the glass. In 1 of the 10 stacks that count, the potential bends inside the channel as if that had lost electrons to the film. The optical permittivity is from r²SCAN in VASP.", "check_against_measurements": {"summary": "This method failed its check, against internal photoemission from one group on 12 channels and photoemission from seven groups on silicon. Between channels, a change in the insulator's conduction edge over the channel's valence edge was 0.68 eV off (root mean square), where 0.5 was allowed and predicting no change gives 0.70. A change of insulator was 0.69 eV off for electrons, against 0.64, and 0.87 for holes, against 0.92. Without silica, both were about twice as far off as predicting no change. Against internal photoemission, the conduction edges of insulators other than silica lay 0.5 eV too low on silicon, on average, and 0.5 eV too high on germanium. Barriers for holes were 0.7 eV too high on average, and Al₂O₃'s and HfO₂'s on silicon 0.9 to 2.3 eV too high. Nine of the alloy channels weren't compared, SiGe among them. The channel's gap, which the barrier for electrons subtracts, is unchecked, as are the density, the permittivity and the bonds.", "properties": {}}, "caveats": ["The potential feels no long-range field, and it sets where the ions near the interface end up, and so the interface's dipole. Melting eight pairs again in r²SCAN moved their mean barriers by up to 0.7 eV, and the standard errors leave that out.", "A stack has a gap if r²SCAN gives it over 0.3 eV at its one k-point. The others are averaged in, and the mean is unsound if they are the majority.", "By our own rule, a cell is partly crystallised if its cations' strongest Bragg peak is over half a perfect crystal's. Glassy ones have 0.15 to 0.4 of it, and some lie between.", "The hybrid's gaps of these glasses can miss those of real films by about 2 eV either way. Silica's is 9.9 eV against a measured 8.9 (Afanas'ev and Stesmans, 2000)."], "caution": "Some of these results are doubtful; see the notes after them.", "percent_of_stacks_with_a_gap": 80.0, "channel_gap_ev": 0.019, "values": {"electron_barrier_ev": 2.777, "hole_barrier_ev": 2.194, "insulator_gap_ev": 4.99, "density_g_cm3": 2.974, "optical_permittivity": 3.377}, "standard_errors_of_sampling": {"electron_barrier_ev": 0.145, "hole_barrier_ev": 0.136, "insulator_gap_ev": 0.072, "density_g_cm3": 0.023, "optical_permittivity": 0.011}, "standard_deviation_between_stacks_ev": 0.425, "with_the_glass_edges_from": {"r2scan": {"electron_barrier_ev": 2.23, "hole_barrier_ev": 0.991}, "hse06": {"electron_barrier_ev": 2.447, "hole_barrier_ev": 1.703}, "dielectric_dependent_pbe0_at_rest": {"electron_barrier_ev": 2.896, "hole_barrier_ev": 2.382}}, "tests_of_the_structures": {"stacks": {"calculated": 10, "passed": 10}, "cells_of_the_glass": {"calculated": 6, "passed": 4, "partly_crystallised": 2}}, "definitions": "The barrier for holes is the channel's valence edge less the insulator's, and that for electrons is the insulator's conduction edge less the channel's. By our own rule, the glass's valence edge passes over one filled level for every 20 anions, which in oxides usually puts it 0.2 to 0.7 eV under the highest, and with nitrogen can put it further. Its conduction edge passes over up to as many empty levels that are spread over fewer than ten atoms.", "notes_on_the_results": {"caveats": ["The channel has next to no gap in this calculation, and any that the real one has would lower the barrier for electrons."]}, "run_times": ["r²SCAN and HSE06 on the channel's crystal in our DFT code (8 atoms): 55 s on 16 vCPUs (Intel Xeon).", "melt and quench of the insulator on the channel with PET-MAD, 10 runs (246 atoms): 545 to 1,085 s each on 16 vCPUs (AMD EPYC, Intel Xeon).", "r²SCAN relaxation of the stack in our DFT code, 10 runs (246 atoms): 425 to 986 s each on 16 vCPUs (AMD EPYC, Intel Xeon).", "melt, quench and vibrations of the glass with PET-MAD, on its energy's gradient, 6 runs (112 atoms): 2,857 to 2,943 s each on 4 vCPUs (AMD EPYC).", "r²SCAN relaxation of the glass in our DFT code, 6 runs (112 atoms): 102 to 581 s each on 16 vCPUs (AMD EPYC, Intel Xeon).", "levels of the glass in our DFT code, once with HSE06 and twice with dielectric-dependent PBE0, 6 runs (112 atoms): 280 to 497 s each on 16 vCPUs (AMD EPYC)."]}